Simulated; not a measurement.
{"formula": "Ce2Rh3Si5", "space_group": "Ibam", "property": "magnetic ground state among collinear orders", "method": {"name": "r²SCAN", "program": "dft", "known_error": "On compounds of Ce, Yb and the actinides in our tests, it told rightly whether a magnet has a net moment or is an antiferromagnet in 29 of 41, and gave moments to 30 of 43 that have no magnetic order."}, "notes": ["The moments are spins alone, and a site's is that within a sphere whose radius is about 0.4 of its atom's shortest bond.", "r²SCAN leaves the 4f electron of trivalent Ce at the Fermi level, which can make an insulator a metal. A partly filled 4f shell has several states in r²SCAN, and a calculation can end in one that is up to 0.1 eV per atom above the lowest.", "r²SCAN can give a metal moments that are too large, or that the real one lacks, and can choose the wrong order.", "The moment on Ce is the spin alone, without the orbital moment, which opposes the spin and is usually larger."], "caution": "Some of these results are doubtful; see the notes after them.", "values": {"magnetic_order": "antiferromagnetic", "kind_of_order_is_decided_in_this_method": true, "net_moment_μB_per_formula_unit": 0.0, "site_moments_μB": {"Ce": [0.7, -0.7]}, "list_of_orders": [{"order": "the ground state's order (spins opposed in all of the Ce–Ce pairs at 4.05 Å, all at 4.22 Å and all at 5.46 Å)", "energy_meV_per_magnetic_atom": -17.6}, {"order": "spins opposed in all of the Ce–Ce pairs at 4.05 Å, all at 4.22 Å and none at 5.46 Å", "energy_meV_per_magnetic_atom": -17.4}, {"order": "spins opposed in all of the Ce–Ce pairs at 4.05 Å, none at 4.22 Å and all at 5.46 Å", "energy_meV_per_magnetic_atom": -14.3}, {"order": "spins opposed in none of the Ce–Ce pairs at 4.05 Å, all at 4.22 Å and all at 5.46 Å", "energy_meV_per_magnetic_atom": -9.0}, {"order": "parallel spins", "energy_meV_per_magnetic_atom": 0}]}, "structure": {"cell": {"a": 9.911, "b": 11.698, "c": 5.835}, "sites": [["Ce", "8j", 0.2314, 0.3689, 0], ["Rh", "4a", 0, 0, 0.25], ["Rh", "8j", 0.1115, 0.6382, 0], ["Si", "4b", 0.5, 0, 0.25], ["Si", "8g", 0, 0.2257, 0.25], ["Si", "8j", 0.1513, 0.1076, 0]], "relaxed_in": "r²SCAN", "starting_structure": "a calculated one from the Materials Project"}, "measured": ["Measurements find no magnetic order, down to 1.72 K, by magnetic susceptibility, on a polycrystal (Kaczorowski et al., arXiv:1004.4731, 2010)."], "ground_state": {"method": "r²SCAN", "program": "dft", "energy_above_hull_meV_per_atom": 0}, "notes_on_the_results": {"notes": ["By their coarse meshes of k-points, the list's energies can be several meV off.", "Spins are opposed in all of the Ce–Ce pairs at 4.05 Å and in all at 4.23 Å. The spins form alternating (001) layers, 2.9 Å apart.", "This is the lowest state found from 11 collinear starts. The list's distances and energies, per Ce, are from rougher runs with fewer k-points, on the structure relaxed from parallel spins. With the two compared states relaxed and with the full k-points, this state lies 18.9 meV per Ce below parallel spins. The list leaves out further states, from −8.3 up."]}}